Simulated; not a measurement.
{"formula": "VGa12Al6", "space_group": "R-3", "property": "optical response and colour of a metal", "method": {"name": "r²SCAN", "program": "dft", "known_error": "In our tests on 21 metals, its reflectance near 633 nm missed the measured one by 4 percentage points in the median, but by 19 to 28 in copper, TiN and AuAl₂, and in an earlier test by 38 in VN."}, "notes": ["The spectrum is that of independent particles, without local fields or spin–orbit coupling. The free electrons' damping isn't calculated, but taken as 0.1 eV. The transitions between bands are smeared by 0.1 eV, and their lifetimes, which would smooth peaks and dips, are left out.", "A reflectance is a flat surface's at normal incidence, and the colour is that of its mirror reflection in daylight. They and ε are means over polarisations. The film is free-standing and has that mean ε, and the sunlight is AM1.5G. The sphere is far smaller than the wavelength, and a value for a range is a mean over photon energy.", "The lowest plasmon is taken as the first energy at which ε₁ rises through zero with an ε₂ under 2, or under 5 if that zero is sharp. The strongest peak of energy loss can lie far higher. Over 8 eV ε₁ often grazes zero, so the plasmon can be many eV wide, and another zero could have counted. Its energy hasn't been tested against measurement."], "values": {"unscreened_plasma_energy_of_free_electrons_eV": 4.7, "polarisation_of_plasmon_and_onset": "none, as they are those of the mean ε", "lowest_plasmon_eV": 14.48, "interband_onset_eV": null, "reflectance_percent": {"450 nm": 74, "550 nm": 72, "633 nm": 73, "650 nm": 73}, "permittivity_at_633_nm": {"ε1": -19, "ε2": 40}, "interband_ε2": {"0.5 eV": 149, "0.75 eV": 90, "1 eV": 70, "1.25 eV": 66, "1.5 eV": 58, "2 eV": 38, "3 eV": 19, "5 eV": 4.4}, "plasmonic_quality_−ε1/ε2_at_633_nm": 0.48, "colour_CIELAB": {"L*": 88, "a*": 1, "b*": -1, "C*": 1}, "sunlight_absorbed_by_an_opaque_piece_percent": 25, "daylight_through_a_10_nm_film_percent": 10, "width_of_hyperbolic_range_eV": 0.0, "absorption_of_a_small_sphere_in_water_um2_per_um3": {"400 to 700 nm": 7.0, "700 to 1350 nm": 2.3}, "mean_interband_ε2_from_800_to_2500_nm": 81}, "structure": {"cell": {"a": 8.956, "c": 14.494}, "sites": [["V", "3a", 0, 0, 0], ["Ga", "18f", 0.0173, 0.1824, 0.8461], ["Ga", "18f", 0.0911, 0.2219, 0.4212], ["Al", "18f", 0.0148, 0.4681, 0.3457]], "relaxed_in": "r²SCAN", "starting_structure": "a calculated one from the Alexandria database"}, "ground_state": {"method": "r²SCAN", "program": "dft", "energy_above_hull_meV_per_atom": 108, "magnetic_order": "none"}, "notes_on_the_results": {"notes": ["With the transitions between bands, the lowest plasmon lies at 14.48 eV, where the mean ε₁ rises through zero and ε₂, with the free electrons' part, is 0.12.", "The mean ε₂ of the transitions between bands is already over 1 at 0.3 eV, the lowest energy that is looked at, so no onset is given. A clear window, in which it stays under 1 just above the plasmon, is looked for only where the plasmon lies under 5 eV.", "At 633 nm, depending on the polarisation, it reflects 74% across c and 70% along c, a contrast of 4 points.", "The absorption of a small sphere of it in water has no strong, clear peak between 0.5 and 5 eV, but rises to 44 μm² per μm³ by 5 eV. The sphere's plasmon needs ε₁ near −3.5 and a small ε₂.", "From 1.16 eV to 1.32 eV, ε₁ is negative for one polarisation and positive for another. But to count as hyperbolic it has to be larger in size than ε₂ in both, and no such range is 0.05 eV wide. Within that stretch it comes nearest at 1.24 eV, where ε is −20 + 72i across c and 0.58 + 56i along c."]}, "run_times": {"this_property": ["r²SCAN single point with independent-particle optics (19 atoms, 175 k-points, 201 bands, k·p interpolation between the k-points): 61 s on 16 vCPUs (AMD EPYC)."]}}